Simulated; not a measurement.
{"formula": "ZrO2", "space_group": "P2_1/c", "property": "the elastic constants, and the bulk, shear and Young's moduli", "method": {"name": "small strains, starting from the crystal as relaxed in PBEsol", "program": "our DFT code", "run_in": "PBEsol", "as_run": ["Our DFT code strained the relaxed crystal, in PBEsol."], "by_quantity": ["bulk modulus: PBEsol, Hill's mean"], "in_general": "The cell is strained slightly along each independent direction, its atoms are relaxed, and the elastic constants are read from the stresses, in the ground state's own method and magnetic order. The moduli are Hill's means for a dense polycrystal at 0 K. They say how a perfect crystal gives at first, and nothing of when it yields or breaks. Our DFT code, VASP or ABINIT gives the forces and stresses, and our own scripts fit the constants to them. Outside our DFT code they also relax the atoms, and they correct VASP's stress for its cutoff."}, "notes": ["Our DFT code strained the relaxed crystal, in PBEsol."], "values": {"bulk_modulus_in_GPa": 183, "shear_modulus_in_GPa": 91, "Young's_modulus_in_GPa": 234}, "structure": {"cell": {"a": 5.128, "b": 5.211, "c": 5.296, "beta": 99.61}, "sites": [["Zr", "4e", 0.2228, 0.0433, 0.2906], ["O", "4e", 0.0514, 0.7423, 0.5204], ["O", "4e", 0.43, 0.1635, 0.6587]], "relaxed_in": "PBEsol", "starting_structure": "a measured one from the Crystallography Open Database"}, "notes_on_the_results": {"notes": ["Elastic constants in GPa (atoms relaxed under strains of about 1%, x along a and y in the plane of a and b): C₁₁ = 305, C₁₂ = 169, C₁₃ = 88.9, C₂₂ = 396, C₂₃ = 153, C₃₃ = 246, C₄₄ = 85.8, C₅₅ = 86.1, C₆₆ = 130, C₁₅ = 48.6, C₂₅ = −5.3, C₃₅ = 14.9, C₄₆ = −9.4.", "A polycrystal, by Hill's mean: bulk modulus 183 GPa, shear modulus 90.9 GPa, Young's modulus 234 GPa, Poisson's ratio 0.29."]}, "run_times": {"this_calculation": ["Our DFT code, PBEsol relaxation in a fixed cell for the elastic constants, 5 runs (12 atoms, 126 k-points): from 8 s (1 step) to 58 s (7 steps) on 4 vCPUs (Intel Xeon), summing to 3.0 min.", "Our DFT code, PBEsol relaxation in a fixed cell for the elastic constants, 4 runs (12 atoms, 126 k-points): from 12 s (5 steps) to 18 s (6 steps) on 16 vCPUs (Intel Xeon), summing to 63 s.", "Together these used 29 vCPU-minutes."]}}